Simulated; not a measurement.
{"formula": "NaPtF6", "space_group": "R-3", "property": "plasma frequency and Fermi velocity", "method": {"name": "r²SCAN", "program": "The DFT code and BoltzTraP2 26.3.1", "known_error": "In our tests on 28 metals, its plasma frequencies missed the measured ones by 13% in the median and were mostly too high, most of all in the magnets Fe and FeSn, at 1.7 and 2.6 times the measured."}, "notes": ["BoltzTraP2 interpolated the bands from 918 irreducible k-points. The sums over the Fermi surface are at 300 K, without spin–orbit coupling. The plasma frequency is Drude's, unscreened. All electrons are taken to have one mean free path λ, which isn't calculated. Correlations that make electrons heavier are left out.", "These are the figures of the magnetic order that is given, and can change much with that order.", "The remaining notes are on the crystal's structure and ground state.", "The ground state's two gaps alone don't show whether spin–orbit coupling has inverted the bands.", "Without a U, r²SCAN can turn an insulating oxide or halide with moments into a metal.", "The magnetic orders were compared without spin–orbit coupling, which is strong on Pt, and can change which is lowest.", "r²SCAN can give a metal moments that are too large, or that the real one lacks, and can choose the wrong order."], "caution": "The crystal's structure or ground state is in some doubt; see the notes after the results.", "values": {"plasma_frequency_eV": 0.33, "rms_fermi_velocity_1e5_m_per_s": 0.53, "resistivity_times_mean_free_path_1e-16_ohm_m2": 252, "lowest_plasma_frequency_eV": 0.33, "highest_plasma_frequency_eV": 0.34, "resistivity_times_mean_free_path_along_best_axis_1e-16_ohm_m2": 243, "resistivity_times_mean_free_path_along_worst_axis_1e-16_ohm_m2": 274, "spin_polarisation_of_current_percent": -100}, "structure": {"cell": {"a": 5.179, "c": 14.702}, "sites": [["Na", "3a", 0, 0, 0], ["Pt", "3b", 0, 0, 0.5], ["F", "18f", -0.0067, 0.293, 0.5757]], "relaxed_in": "r²SCAN", "starting_structure": "a calculated one, made by putting other elements into a structure from the Materials Project or the Crystallography Open Database and relaxing it with the learned potential PET-OMat"}, "ground_state": {"method": "r²SCAN", "program": "dft", "energy_above_hull_meV_per_atom": 0, "magnetic_order": "ferromagnetic", "kind_of_order_is_decided_in_this_method": false}, "notes_on_the_results": {"notes": ["The plasma frequency is 0.34 eV in the ab plane and 0.33 along c, with a root mean square of 0.33.", "The resistivity times λ is 243 × 10⁻¹⁶ Ω m² in the ab plane and 274 along c, with a harmonic mean of 252.", "The mean plasma frequency is 0.00 eV for the majority spin and 0.33 eV for the minority spin, which add in squares. In these sums the two spins have 0.00 and 0.22 states per eV and atom. With one relaxation time, the current's spin polarisation is 100%, in favour of the minority spin.", "The remaining notes are on the crystal's structure and ground state.", "The magnetic order is undecided, since the lowest states are too close to rank with confidence.", "The Pt ions lie on a symmetry axis and, by a rough count from the net moment, may have their d level partly filled. Uniform strains that split it led to no clearly lower state, but no run started from a Jahn–Teller distortion that alternates from ion to ion. So r²SCAN could have missed a gap that needs such a distortion, or an order of the orbitals or charges.", "Spin–orbit coupling takes the ground state's largest spin moment from 0.39 to 0.21 μB."]}, "run_times": {"this_property": ["r²SCAN single point with band energies, 5 runs (8 atoms, 800 k-points, spin-polarised): from 9 s (bands at 320 k-points) to 48 s (bands at 918 k-points) on 16 vCPUs, summing to 2.1 min.", "BoltzTraP2, band interpolation and Boltzmann transport, 3 runs (8 atoms, 5 bands): from 4 s (125 irreducible k-points) to 6 s (918 irreducible k-points) on 4 vCPUs (AMD EPYC), summing to 14 s.", "Together these used 35 vCPU-minutes."]}}